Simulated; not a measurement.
{"reaction": "Ge(OiPr)4 + HF → GeF(OiPr)3 + iPrOH", "what": "Exchange of OiPr in tetraisopropoxygermane with HF, in the gas", "ligands": {"OiPr": "isopropoxo"}, "about": "Each species is calculated as one uncharged molecule in vacuum, in its lowest form found, whatever its form in a real solid, liquid or vapour. Molecules are chosen to fill series, and some have never been made.", "series": ["Exchange of OiPr in M(OiPr)4 with HF, in the gas", "Exchange of X in GeX4 with HF, in the gas", "Exchange of OiPr in Ge(OiPr)4 with a co-reactant, in the gas"], "method": {"program": "The DFT code, in Gaussian basis sets, with all electrons and scalar relativity (X2C).", "structures": "Shapes, conformers and spins were searched with the learned potential OrbMol-v2. The lowest few of each spin were then relaxed in PBE0-D3(BJ), which also gave the harmonic vibrations. That used x2c-TZVPPall on C and H, and the energies' basis on other atoms.", "energies": "Single points on those structures, each with a search for lower electronic states, in x2c-TZVPPall (quadruple zeta from K on) with added diffuse functions, and with no counterpoise correction. Open shells are unrestricted, and so is a singlet where that lowers it. Each species has the spin that is lowest in ωB97M-V, which is the main method. ωB97M(2) is a double hybrid.", "thermal_terms": "An ideal gas at 1 bar, of rigid rotors with PBE0-D3(BJ)'s unscaled harmonic vibrations. The entropy of modes under about 100 cm⁻¹ is damped by Grimme's formula. Only one conformer counts, so entropies and free energies of floppy molecules are rough. All the methods share these terms, and the spin–orbit shift.", "charges_and_bond_orders": "Intrinsic charges and spin populations come from the DFT code's own form of intrinsic atomic orbitals, and bond orders are Wiberg–Mayer indices in similar orbitals.", "spin_orbit_coupling": "Only degenerate radicals' first-order lowering is counted, from their PBE0 orbitals, or for a free atom from the DFT code's built-in PBE atom."}, "check_against_measurements": "This reaction counts as unchecked, as the check had too few cases like it. On 30 measured exchange enthalpies (nearly all the mean, per ligand, of replacing all of a centre's halides, methyls or hydrides with HF or water), ωB97M-V is off by a mean of 5 kJ/mol (11%), and passes the marks that were set beforehand.", "check_of_the_search": "Of 139 random reactions that were searched again, with 2.5 times the effort and other random starts, 0 of 263 species and 2 of 32 saddles came out over 4 kJ/mol lower. The largest fall in a barrier was 41 kJ/mol (13%). The reaction enthalpies moved by a mean of 0.1 kJ/mol (0.04%). That leaves out 1 whose repeat hadn't ended.", "products_less_reactants": {"enthalpy_at_298_K_kJ_per_mol": {"ωB97M-V": -18.2, "PBE0-D3(BJ)": -19.0, "r²SCAN-D4": -23.6, "ωB97M(2)": -16.6}, "agreement": "The 4 values agree on its sign. They span 7 kJ/mol, or 38% of ωB97M-V's.", "its_parts_kJ_per_mol": {"ωB97M-V electronic energy": -20.7, "spin–orbit shift": 0.0, "PBE0-D3(BJ) zero-point energy": 6.6, "heating to 298 K": -4.2}, "PBE0-D3(BJ)_entropy_at_298_K_J_per_mol_K": 59, "ωB97M-V_Gibbs_energy_at_1_bar_kJ_per_mol": {"298 K": -36, "500 K": -50, "700 K": -63}, "D3(BJ)_dispersion's_part_of_PBE0's_value_kJ_per_mol": 14.1}, "barrier": {"path": "One step, in the reactant's spin, in which one molecule of the co-reactant binds to the centre, and passes a hydrogen to the leaving ligand's donor atom. No other mechanism was searched, and one may be faster. Any complex of the two reactants isn't calculated here. Where a Lewis acid meets a base such as NH3 or H2O, the barrier from their complex can be higher by 100 kJ/mol or more.", "search": "It's the lowest found in 48 tries with the learned potential OrbMol-v2, refined in PBE0-D3(BJ). Only the potential's own saddle, which lies close by, was followed downhill to both sides.", "check_against_measurements": "This kind of step is unchecked, as the check had no such case. A check on 9 measured activation energies (of β-hydride elimination from alkyls of B, Al and Ga, and of the decay of SiH4, Si2H6 and GeH4) missed its marks, as only 5 gave a saddle in PBE0. With ωB97M-V added for such saddles, 9 of the same cases give one, and ωB97M-V is off by a mean of 10 kJ/mol (6.3%), and most on Si2H6, whose saddle lies under its products. Its changes between like molecules are 83% off, and too few are clear for a verdict.", "from_the_separate_reactants_to_the_saddle_without_tunnelling": {"enthalpy_at_298_K_kJ_per_mol": {"ωB97M-V": 21.0, "PBE0-D3(BJ)": 21.3, "r²SCAN-D4": 8.5, "ωB97M(2)": 26.2}, "agreement": "The 4 values agree on its sign. They span 18 kJ/mol, or 84% of ωB97M-V's.", "its_parts_kJ_per_mol": {"ωB97M-V electronic energy": 22.2, "spin–orbit shift": 0.0, "PBE0-D3(BJ) zero-point energy": 4.8, "heating to 298 K": -5.9}, "PBE0-D3(BJ)_entropy_at_298_K_J_per_mol_K": -140, "ωB97M-V_Gibbs_energy_at_1_bar_kJ_per_mol": {"298 K": 63, "500 K": 92, "700 K": 121}, "D3(BJ)_dispersion's_part_of_PBE0's_value_kJ_per_mol": -6.9}, "saddle_in_PBE0-D3(BJ)": {"imaginary_wavenumber_cm⁻¹": 361, "breaking": [{"bond": "F–H", "length_Å": 1.265, "order": 0.28}, {"bond": "Ge–O", "length_Å": 1.892, "order": 0.52}], "forming": [{"bond": "O–H", "length_Å": 1.095, "order": 0.53}, {"bond": "Ge–F", "length_Å": 2.186, "order": 0.22}], "moving_hydrogen's_intrinsic_charge_e": 0.41, "centre's_intrinsic_charge_e": 1.64, "atoms_Å": "Ge 0.000 0.000 0.000; C -3.086 0.113 2.200; C -2.340 -0.839 1.289; C -2.526 -2.289 1.676; O -0.949 -0.521 1.370; H -2.737 0.003 3.229; H -2.924 1.147 1.891; H -4.158 -0.091 2.176; H -2.690 -0.706 0.262; H -1.987 -2.933 0.982; H -3.583 -2.562 1.654; H -2.146 -2.460 2.686; C 1.659 -2.831 0.904; C 2.236 -1.918 -0.153; C 3.048 -2.646 -1.197; O 1.180 -1.211 -0.849; H 2.468 -3.335 1.437; H 1.021 -3.595 0.453; H 1.067 -2.272 1.630; H 2.829 -1.132 0.314; H 2.446 -3.412 -1.692; H 3.901 -3.138 -0.727; H 3.419 -1.953 -1.951; C -2.412 2.317 -2.163; C -1.583 1.052 -2.122; C -0.849 0.799 -3.421; O -0.638 1.216 -1.063; H -2.925 2.471 -1.212; H -1.775 3.183 -2.353; H -3.161 2.257 -2.955; H -2.228 0.197 -1.910; H -1.555 0.703 -4.248; H -0.170 1.627 -3.637; H -0.269 -0.123 -3.360; C 0.602 2.983 1.522; C 1.149 1.634 1.944; C 2.487 1.755 2.641; O 1.347 0.788 0.816; H 1.294 3.471 0.833; H -0.357 2.877 1.013; H 0.461 3.628 2.392; H 0.435 1.156 2.625; H 3.220 2.211 1.971; H 2.402 2.376 3.535; H 2.855 0.771 2.937; F -0.979 -1.579 -1.151; H 0.276 -1.742 -1.164"}}, "rates": {"method": "Transition-state theory for this one path, with no tunnelling or recrossing, for a free precursor molecule in 100 Pa of the co-reactant. It's capped where the step or its reverse would outrun the collisions of hard spheres 5 Å across. Where the two bind by over about 90 kJ/mol, most of the precursor can be held as their complex, and reacts more slowly than this. It's the forward rate alone, in the high-pressure limit, so a small molecule at a reactor's pressure can be far slower, and a surface far faster. The rates aren't checked against measurements, and an error of 10 kJ/mol changes one 8-fold at 300 °C. The methods share their entropies, whose error can be tenfold too, and isn't in the spread.", "200 °C": {"log10_of_the_rate_per_s": {"ωB97M-V": 0.3, "PBE0-D3(BJ)": 0.3, "r²SCAN-D4": 1.7, "ωB97M(2)": -0.3}, "spread_across_methods_in_powers_of_ten": 2.0, "in_ωB97M-V": {"set_by": "the saddle", "ΔH_kJ_per_mol": 20, "log10_of_the_prefactor_of_exp(−ΔH/RT)_per_s": 2.4}}, "300 °C": {"log10_of_the_rate_per_s": {"ωB97M-V": 0.7, "PBE0-D3(BJ)": 0.7, "r²SCAN-D4": 1.9, "ωB97M(2)": 0.3}, "spread_across_methods_in_powers_of_ten": 1.6, "in_ωB97M-V": {"set_by": "the saddle", "ΔH_kJ_per_mol": 19, "log10_of_the_prefactor_of_exp(−ΔH/RT)_per_s": 2.5}}, "400 °C": {"log10_of_the_rate_per_s": {"ωB97M-V": 1.1, "PBE0-D3(BJ)": 1.0, "r²SCAN-D4": 2.0, "ωB97M(2)": 0.7}, "spread_across_methods_in_powers_of_ten": 1.4, "in_ωB97M-V": {"set_by": "the saddle", "ΔH_kJ_per_mol": 19, "log10_of_the_prefactor_of_exp(−ΔH/RT)_per_s": 2.5}}}, "species": [{"species": "Ge(OiPr)4", "name": "tetraisopropoxygermane", "formula": "C12H28GeO4", "spin": "singlet", "starts_relaxed": {"by the learned potential": 48, "by DFT, until clearly higher": 2}, "in_PBE0-D3(BJ)": {"bonds_to_the_centre": [{"ligand": "OiPr", "count": 4, "distances_Å": {"Ge–O": 1.751}, "bond_order": 0.78, "relaxed_force_constant_N_per_m": 404, "ligand's_intrinsic_charge_e": -0.41}], "angles_degrees": {"O–Ge–O": [106, 117]}, "centre's_charge_e": {"intrinsic": 1.63, "Bader": 2.49}, "dipole_moment_D": 0.02, "highest_filled_level_eV": -7.81, "orbital_gap_eV": 7.57, "zero_point_energy_kJ_per_mol": 1035.5, "entropy_at_298_K_J_per_mol_K": 668, "strongest_harmonic_infrared_bands_[cm⁻¹,km/mol]": [[707, 146], [1008, 579], [1151, 482], [3048, 123], [3129, 251]], "atoms_Å": "Ge 0.000 0.000 0.000; C -3.332 -0.673 2.160; C -2.529 -0.711 0.879; C -2.607 -2.059 0.191; O -1.180 -0.397 1.231; H -2.963 -1.427 2.858; H -3.250 0.305 2.635; H -4.386 -0.874 1.957; H -2.903 0.060 0.196; H -2.017 -2.069 -0.727; H -3.641 -2.296 -0.068; H -2.226 -2.842 0.850; C 1.279 -2.962 0.873; C 1.793 -2.096 -0.259; C 2.417 -2.911 -1.369; O 0.728 -1.347 -0.849; H 2.096 -3.536 1.316; H 0.525 -3.659 0.502; H 0.825 -2.356 1.659; H 2.538 -1.396 0.137; H 1.683 -3.604 -1.785; H 3.263 -3.488 -0.991; H 2.771 -2.261 -2.170; C -1.429 1.664 -3.379; C -0.323 1.085 -2.528; C 0.912 1.964 -2.512; O -0.855 0.931 -1.211; H -2.305 1.014 -3.363; H -1.721 2.646 -3.000; H -1.099 1.776 -4.413; H -0.050 0.096 -2.914; H 1.308 2.083 -3.522; H 0.666 2.952 -2.115; H 1.697 1.532 -1.889; C 0.408 2.990 1.404; C 1.047 1.712 1.911; C 2.370 1.965 2.597; O 1.308 0.812 0.832; H 1.069 3.484 0.690; H -0.542 2.787 0.906; H 0.217 3.675 2.233; H 0.362 1.227 2.615; H 3.069 2.437 1.904; H 2.236 2.623 3.457; H 2.807 1.027 2.942"}}, {"species": "HF", "name": "hydrogen fluoride", "formula": "HF", "smiles": "F", "spin": "singlet"}, {"species": "GeF(OiPr)3", "name": "fluorotriisopropoxygermane", "formula": "C9H21FGeO3", "spin": "singlet", "starts_relaxed": {"by the learned potential": 52, "by DFT, until clearly higher": 2}, "in_PBE0-D3(BJ)": {"bonds_to_the_centre": [{"ligand": "F", "count": 1, "distances_Å": {"Ge–F": 1.722}, "bond_order": 0.65, "relaxed_force_constant_N_per_m": 438, "ligand's_intrinsic_charge_e": -0.55}, {"ligand": "OiPr", "count": 3, "distances_Å": {"Ge–O": 1.745}, "bond_order": 0.79, "relaxed_force_constant_N_per_m": 413, "ligand's_intrinsic_charge_e": -0.4}], "angles_degrees": {"F–Ge–O": [104, 107, 112], "O–Ge–O": [108, 109, 117]}, "centre's_charge_e": {"intrinsic": 1.72, "Bader": 2.54}, "dipole_moment_D": 2.31, "highest_filled_level_eV": -8.08, "orbital_gap_eV": 7.73, "zero_point_energy_kJ_per_mol": 783.0, "entropy_at_298_K_J_per_mol_K": 596, "strongest_harmonic_infrared_bands_[cm⁻¹,km/mol]": [[717, 137], [875, 95], [1006, 433], [1146, 332], [3136, 165]], "atoms_Å": "Ge 0.000 0.000 0.000; F 1.416 0.897 -0.394; C 1.161 -2.706 -1.586; C 0.551 -1.499 -2.269; C -0.137 -1.857 -3.566; O -0.441 -0.890 -1.435; H 0.388 -3.446 -1.368; H 1.911 -3.168 -2.231; H 1.645 -2.430 -0.647; H 1.339 -0.764 -2.471; H -0.574 -0.970 -4.026; H 0.573 -2.299 -4.267; H -0.936 -2.579 -3.381; C -3.369 2.188 0.144; C -2.180 1.598 -0.578; C -1.426 2.629 -1.391; O -1.336 1.024 0.429; H -3.882 1.424 0.729; H -4.077 2.612 -0.570; H -3.043 2.980 0.821; H -2.522 0.797 -1.244; H -1.047 3.420 -0.740; H -0.578 2.180 -1.913; H -2.081 3.077 -2.140; C -1.371 -2.494 1.616; C -0.521 -1.437 2.290; C 0.223 -1.975 3.491; O 0.472 -0.927 1.392; H -2.115 -2.885 2.313; H -0.745 -3.322 1.276; H -1.901 -2.090 0.751; H -1.164 -0.608 2.606; H -0.479 -2.346 4.239; H 0.877 -2.796 3.191; H 0.835 -1.195 3.943"}}, {"species": "iPrOH", "name": "isopropanol", "formula": "C3H8O", "smiles": "CC(C)O", "spin": "singlet"}], "run_times": ["search over shapes, conformers and spins, with the learned potential OrbMol-v2, 4 runs (2 to 45 atoms): 10 to 816 s each on 4 vCPUs (AMD EPYC).", "PBE0-D3(BJ) relaxations and vibrations, in the DFT code, 2 runs (35 to 45 atoms): 365 to 702 s each on 16 vCPUs (AMD EPYC).", "single points in four functionals, with PBE0's charges and bond orders, in the DFT code, 3 runs (35 to 47 atoms): 180 to 439 s each on 16 vCPUs (AMD EPYC).", "PBE0-D3(BJ) relaxations and vibrations, in the DFT code, 2 runs (2 to 12 atoms): 4 to 21 s each on 4 vCPUs (AMD EPYC).", "single points in four functionals, with PBE0's charges and bond orders, in the DFT code, 2 runs (2 to 12 atoms): 9 to 40 s each on 4 vCPUs (AMD EPYC).", "search for the saddle point, with the learned potential OrbMol-v2 (47 atoms): 3,673 s on 4 vCPUs (AMD EPYC).", "PBE0-D3(BJ) saddle search and vibrations, in the DFT code (47 atoms): 840 s on 16 vCPUs (AMD EPYC)."]}